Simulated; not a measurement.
{"formula": "Hf2MnRh", "space_group": "Fm-3m", "property": "orbital make-up of the electronic states", "method": {"name": "r²SCAN, with Löwdin's projections of the states", "program": "our DFT code", "known_error": "In our tests on 61 crystals, our DFT code and VASP agreed within 0.05 eV on a centre and 1 point on a share nine times in ten, but another choice of orbitals often changes a share by 10 to 60% of itself, and typically moves a centre by 0.1 eV, or by 0.3 for an early metal's d and 0.7 for a metal's p."}, "notes": ["Our DFT code projects the states on free atoms' orbitals, made orthogonal by Löwdin's method, and our own script averages over energy, so counts and shares are approximate.", "A shell's centre is the mean energy of the middle 80% of its filled states, over all its element's atoms, and its marks are the means around their 10% and 90% points. Its count includes its share of the bonds, so a formally empty shell has one too.", "Energies are from the Fermi level, and states are counted down to −12 eV, or −17 for Hf 5d. A shell may have gaps between its marks, so its centre is a mean and needn't be a level. Weight in a distant band can pull a mark far out, and the centre too.", "Densities of states are of both spins, and are converged to about 5%, except beside narrow peaks and in dips. Those at the Fermi level are averaged over about 0.1 eV, so beside a steep edge they take in its tail.", "The rest of the states lies in shells that aren't named, such as most elements' outer s, or in no orbital, as between the atoms. Most metals' empty p shells aren't projected on, so their neighbours' counts and shares take in part of that weight.", "These states are calculated without spin–orbit coupling, which would split Hf 5d."], "values": {"filled_shells": {"Hf 5d": {"electrons_per_atom": 3.0, "centre_eV": -2.76, "lower_mark_eV": -4.8, "upper_mark_eV": -1.0}, "Mn 3d": {"electrons_per_atom": 6.0, "centre_eV": -1.36, "lower_mark_eV": -2.9, "upper_mark_eV": -0.9}, "Rh 4d": {"electrons_per_atom": 8.2, "centre_eV": -3.79, "lower_mark_eV": -4.8, "upper_mark_eV": -2.1}}, "states_at_the_fermi_level_per_eV_per_atom": 0.25, "mean_states_per_eV_per_atom_in_ranges_from_the_fermi_level": {"−1.5 to 0 eV": 1.19, "−0.3 to 0 eV": 0.15, "0 to 0.3 eV": 0.57, "0 to 1.5 eV": 0.9}, "shares_at_the_fermi_level_percent": {"Hf 5d": 33, "Rh 4d": 29, "Mn 3d": 21, "the rest": 16}, "states_at_the_fermi_level_per_eV_per_atom_of_its_element": {"Hf 5d": 0.17, "Mn 3d": 0.21, "Rh 4d": 0.29}}, "structure": {"cell": {"a": 6.396}, "sites": [["Hf", "8c", 0.25, 0.25, 0.25], ["Mn", "4a", 0, 0, 0], ["Rh", "4b", 0.5, 0.5, 0.5]], "relaxed_in": "r²SCAN", "starting_structure": "a calculated one from the Open Quantum Materials Database"}, "ground_state": {"method": "r²SCAN", "program": "our DFT code", "energy_above_hull_meV_per_atom": 64, "magnetic_order": "none"}, "notes_on_the_results": {"notes": ["Within 1.5 eV of the Fermi level the density of states, per eV and atom and averaged over about 0.1 eV, is highest (2.65) at −1.35 eV. It stays above half of that from −1.63 to −0.88 eV, which reaches beyond those 1.5 eV. Within 1.5 eV of the Fermi level it is lowest (0.14) at −0.15 eV.", "The remaining notes are on the crystal's structure and ground state.", "Another structure of this formula, one from OQMD in space group P4/mmm, lies 60 meV per atom below the crystal."]}, "run_times": {"this_property": ["Our DFT code, r²SCAN single point with density of states (4 atoms, 10×10×10 k-mesh, 18×18×18 k-mesh for the density of states): 17 s on 4 vCPUs (Intel Xeon)."]}}